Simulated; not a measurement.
{"formula": "MnF4", "space_group": "I4_1/a", "property": "band gap and magnetic moments under pressure", "method": {"name": "r²SCAN+U (U = 1.7 eV on Mn), from cells of slightly less and more volume with the shape and atoms relaxed, at 0 K", "program": "dft", "known_error": "In our tests of r²SCAN on nine mostly stiff crystals without moments, the gap's dE/d ln V was on average 1.0 eV from the measured one and its dE/dP 7 meV per GPa, though a soft crystal's error per GPa can be many times that, and those tests say nothing of a magnet's slopes."}, "notes": ["The remaining notes are on the crystal's structure and ground state.", "In our tests on five chlorides and bromides, the gap in r²SCAN with a U was up to 1.5 eV too narrow. We have tested no fluoride, whose gap may be several eV too narrow.", "r²SCAN+U can choose the wrong magnetic order, or give one to a crystal that really has none."], "caution": "Some of these results are doubtful; see the notes after them.", "structure": {"origin_choice": 2, "cell": {"a": 12.611, "c": 6.061}, "sites": [["Mn", "16f", 0.1203, 0.12, 0.2634], ["F", "16f", 0.0254, 0.3822, 0.2194], ["F", "16f", 0.0296, 0.3612, 0.7993], ["F", "16f", 0.1128, 0.0206, 0.4535], ["F", "16f", 0.1308, 0.017, 0.0264]], "relaxed_in": "r²SCAN+U (U = 1.7 eV on Mn)", "starting_structure": "a calculated one from the Materials Project"}, "values": {"gap_slope_with_pressure_meV_per_GPa": 14.1, "gap_slope_with_log_volume_eV": -0.23, "least_direct_gap_slope_with_log_volume_eV": -0.23, "log_moment_slope_with_log_volume": 0.02, "hydrostatic_bulk_modulus_GPa": 16.4}, "ground_state": {"method": "r²SCAN+U", "program": "dft", "energy_above_hull_meV_per_atom": 0, "band_gap_eV": 2.56, "magnetic_order": "antiferromagnetic", "kind_of_order_is_decided_in_this_method": false}, "notes_on_the_results": {"notes": ["With 2% less and more volume (steps of 0.02 in ln V), and the shape and atoms relaxed, in the same magnetic order, the pressure changes by +0.37 and −0.29 GPa, which is a bulk modulus of 16.4 GPa. Each 1% of volume changes a by −0.04% and c by 1.08%.", "The r²SCAN+U gap changes by +5 meV when squeezed and by −4 meV when stretched, so dE/d ln V is −0.23 eV and dE/dP is 14.1 meV per GPa.", "The least direct gap changes by +5 meV when squeezed and by −5 meV when stretched, so its dE/d ln V is −0.23 eV and its dE/dP is 14.2 meV per GPa.", "The integral of the spin density's size, which is 0.64 μB per atom, changes by −0.05% when squeezed and by +0.04% when stretched, so d ln m/d ln V is 0.02.", "A slope of under 1 eV in the volume is within the method's error, so even its sign is unsure.", "The remaining notes are on the crystal's structure and ground state.", "The magnetic order is undecided, since the lowest states are too close to rank with confidence.", "The gap depends on the order: in r²SCAN+U and on the same k-points, another state, with a net moment of 3.0 μB per formula unit, has a gap that is 0.26 eV narrower."]}, "run_times": {"this_property": ["r²SCAN+U relaxation in a fixed cell, 5 runs (40 atoms, 81 k-points, spin-polarised): from 73 s (3 steps) to 98 s (5 steps) on 16 vCPUs (AMD EPYC), summing to 7.1 min.", "r²SCAN+U single point with band energies, 3 runs (40 atoms, 81 k-points, bands at 36 k-points, spin-polarised): 64 to 78 s each on 16 vCPUs (AMD EPYC), summing to 3.5 min.", "Together these used 2.8 vCPU-hours."]}}